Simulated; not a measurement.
{"formula": "Ge", "space_group": "Fd-3m", "property": "point defect", "of": {"defect": "Y on Ge's site"}, "method": {"name": "HSE06 supercell at one k-point, with the atoms relaxed from where r²SCAN left them after a search in PBEsol, and corrected for its size, with r²SCAN's changes of energy in a larger supercell of 256 atoms", "program": "VASP 6.6.1, with our DFT code for the band gap and the permittivities, our DFT code for the step to the valence-band top, and pydefect 0.10.1 for the correction", "known_error": "This sort of defect wasn't checked systematically, but donors' levels deeper than 0.1 eV were 0.3 eV from measured ones on average, and anion vacancies' 0.5 eV; those tests had no larger supercell and no relaxation in the hybrid. This method failed a later check on impurities in Ge, which was that check's only host with a gap under 1 eV. It missed 9 of 19 measured levels, and we allowed at most a fifth. With each missed one put at a band edge, it was off by 31% of the gap on average, and a guess of mid-gap by 24%. That leaves out 11 more, which it hadn't settled or hadn't been run for. Any check of this hybrid's levels against measurement, here or in the notes, used r²SCAN's step from the supercell's highest filled level to the valence-band top. None was repeated with the hybrid's own step, which is used here. That step is calculated in our DFT code, and is taken to be the same in VASP. None of our checks against measurement used the larger supercell that is used here, or its k-point."}, "notes": ["Charges from +1 to −1 were calculated, in a supercell of 54 atoms whose images lie 12.0 Å apart. There, at one mean-value k-point, away from Γ, VASP relaxed eleven defect structures with PBEsol, and then, with r²SCAN, the best at each charge that the defect held. A relaxation stops, often at its first step in the second functional, once it is predicted to gain under 4 meV more in the first or 8 meV in the second, and that gain is counted. One that runs out of steps may have up to 50 meV left. The size correction (after Kumagai and Oba) uses a static permittivity of 17.5. Across a direct gap of only 0.37 eV that permittivity may be too large, and so the correction too small."], "caution": "Some of these results are doubtful; see the notes after them.", "values": {"host_band_gap_eV": 0.77, "stable_charges": [1, -1], "further_charges_may_be_stable": true, "transition_levels": [{"charges": "+1/-1", "above_valence_band_eV": 0.03, "below_conduction_band_eV": 0.73}]}, "structure": {"origin_choice": 2, "cell": {"a": 5.673}, "sites": [["Ge", "8a", 0.125, 0.125, 0.125]], "relaxed_in": "r²SCAN", "starting_structure": "a measured one from the Crystallography Open Database"}, "ground_state": {"method": "r²SCAN", "program": "our DFT code", "energy_above_hull_meV_per_atom": 0, "magnetic_order": "none"}, "notes_on_the_results": {"notes": ["VASP then relaxed the perfect cell and three of the defect's structures in HSE06, on the same lattice. The perfect cell's atoms hardly moved. The valence-band top is the perfect cell's highest level, moved by HSE06's own step from its k-point to the true top, and the gap of 0.8 eV is HSE06's by our DFT code. The step from the perfect cell's highest filled level to the valence-band top is 0.30 eV, by two HSE06 runs in our DFT code on r²SCAN's structures: the perfect supercell at its one k-point, and the crystal's own cell on a k-mesh. Having only one k-point shifts that level, usually downwards through the exact exchange, and counting the step from it cancels that error.", "With r²SCAN, VASP also relaxed the states that come within 1 eV of being stable in a larger supercell, of 256 atoms whose images lie 19.7 Å apart, and corrected them likewise. That changed their energies by +0.77 eV at +1, +0.50 eV at 0 and +0.33 eV at −1. That cell is body-centred cubic, and its one k-point, the zone's corner P, at (¼, ¼, ¼), keeps the whole symmetry of a tetrahedral site. The first cell's k-point doesn't, and so it splits degenerate levels, and can lower a defect's energy and distort it falsely. So a distortion that is described here may be partly or wholly false. HSE06 wasn't run in that cell, and its energies at those charges are given the same changes. A still larger cell might move a level by up to as much again, either way.", "The structure changes from the first supercell to the larger, by about 0.7 Å at a charge of +1 and 0.4 Å at a charge of 0. So that change of energy includes a change of form, which the hybrid may not share, and the levels beside such a charge are less sure.", "As the Fermi level rises through the gap, the defect's charge goes from +1 to −1. (+1/−1) lies 0.03 eV above the valence-band top and 0.73 eV below the conduction-band bottom. It takes more than one electron at once, but there the charge 0 lies 0.02 eV higher by a hydrogen-like estimate, so near that a negative U isn't shown.", "At a charge of −1, it has 7 Ge at 2.79 to 3.29 Å, where Ge had 4 Ge at 2.46 Å, and lies 1.1 Å off the site, and one Ge atom has moved 1.6 Å away from the defect's site. At a charge of +1, it has 4 Ge at 2.71 to 2.91 Å, where Ge had 4 Ge at 2.46 Å, and lies 1.2 Å off the site, and one Ge atom has moved 1.0 Å away from the defect's site.", "The defect's own relaxation in HSE06 gained 0.02 eV at +1, 0.01 eV at 0 and 0.01 eV at −1.", "At a charge of +1 and 0 the larger supercell changed the energy by far more than is usual, which may come from the first cell's k-point or from a change of structure, so the energies and levels there are less sure. Only the nearest neighbours are listed, so longer bonds may be left out.", "The level (+1/−1) lies so near the valence-band top that the charge +1 may not be stable.", "The remaining notes are on the crystal's structure and ground state.", "In r²SCAN, a gap as narrow as this crystal's is often half the real one, or less."]}, "run_times": {"this_property": ["Our DFT code, r²SCAN single point (2 atoms, 6×6×6 k-mesh): 4 s on 4 vCPUs (Intel Xeon).", "Our DFT code, HSE06 single point with band energies (2 atoms, 7×7×7 k-mesh, bands at 3 k-points): 10 s on 16 vCPUs (AMD EPYC).", "Our DFT code, r²SCAN single point with band energies (2 atoms, 7×7×7 k-mesh, bands at 4 k-points): 5 s on 4 vCPUs (Intel Xeon).", "Our DFT code, r²SCAN DFPT Γ-point phonons, permittivity and Born charges with their ground state (2 atoms, 9×9×9 k-mesh, further k-points of its own for the field's response): 20 s on 4 vCPUs (Intel Xeon).", "pydefect, finite-size charge corrections, 14 runs: 2 to 6 s each on 4 vCPUs (AMD EPYC), summing to 37 s.", "Our DFT code, HSE06 single point of the perfect supercell for the step to the valence-band top (54 atoms, 1 k-point): 16 s on 16 vCPUs (Intel Xeon).", "Our DFT code, HSE06 single point with band edges for the step to the valence-band top (2 atoms, 576 k-points): 7 s on 16 vCPUs (Intel Xeon).", "Its runs, timed or not, include those on the perfect crystal, and the semilocal search for the defect's structures."]}}